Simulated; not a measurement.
{"formula": "MoAl5", "space_group": "P6_322", "property": "surface energy and work function", "of": {"face": "(1 1 -2 0)", "termination": "3 Al, with Mo2Al4 at 0.81 Å beneath it as cut"}, "method": {"name": "r²SCAN on a slab", "program": "dft", "known_error": "In our r²SCAN tests, work functions were 0.2 eV too low on average and up to 0.7 (37 faces of 16 crystals), and five elements' mean surface energies within 21% of measurement; compounds' are untested."}, "notes": ["The surface stress is rough: in our test on one face of a metal, it went from 0.8 to 1.9 N/m with the mesh and the thickness.", "The cut breaks 32.2 Al–Al (2.74 to 2.85 Å) and 16.1 Mo–Al (2.74 to 2.81 Å) bonds per nm², for the two new faces together.", "The slab is bare and stoichiometric. A learned potential (PET-OMat) chose its cut and starting positions, from which r²SCAN relaxed it. A reconstruction may have been missed, and no other thickness was tried."], "structure": {"cell": {"a": 4.873, "c": 8.83}, "sites": [["Mo", "2c", "1/3", "2/3", 0.25], ["Al", "2b", 0, 0, 0.25], ["Al", "2d", "1/3", "2/3", 0.75], ["Al", "6g", 0.6629, 0, 0]], "relaxed_in": "r²SCAN", "starting_structure": "a measured one from the Crystallography Open Database", "slab": {"atoms": 60, "thickness_A": 12.2, "surface_cell": {"a": 8.44, "b": 8.83, "gamma": 90.0}}}, "values": {"surface_energy_J_per_m2": 1.54, "work_function_eV": 4.24, "tensile_surface_stress_averaged_over_directions_N_per_m": 1.2, "outer_atoms_move_out_from_slab_middle_A": {"Al": -0.03}}, "ground_state": {"method": "r²SCAN", "program": "dft", "energy_above_hull_meV_per_atom": 0, "magnetic_order": "none"}, "run_times": {"this_property": ["The learned potential PET-OMat, first guess at the structure, which DFT may not use (12 atoms): 8 s on 4 vCPUs (Intel Xeon).", "The learned potential PET-OMat, screening and relaxations of candidate slabs, 3 runs (at most 112 atoms): from 29 s (1 face) to 3.2 min (14 faces) on 16 vCPUs (AMD EPYC), summing to 4.4 min.", "r²SCAN relaxation in a fixed cell, 4 runs (cell with vacuum): from 31 s (24 atoms, 64 k-points, 5 steps) to 5.2 min (60 atoms, 25 k-points, 5 steps) on 16 vCPUs, summing to 11 min.", "r²SCAN single point, 6 runs: from 9 s (24 atoms, 144 k-points, cell with vacuum) to 83 s (60 atoms, 49 k-points, cell with vacuum) on 16 vCPUs, summing to 4.2 min.", "r²SCAN single point (12 atoms, 1,152 k-points): 15 s on 4 vCPUs (AMD EPYC).", "Together these used 5.3 vCPU-hours.", "These runs were for 4 cuts of its faces together."]}}